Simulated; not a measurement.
{"formula": "EuAsO2I", "space_group": "P2_1/m", "property": "Mössbauer parameters", "of": {"nucleus": "151Eu"}, "method": {"name": "r²SCAN", "program": "dft", "known_error": "In our tests its isomer shifts missed 26 measured ones by 1.3 mm/s on average, of a range of 14."}, "notes": ["The parameters are for atoms at rest. Velocities are for the γ ray of 21.54 keV. The coupling is eQVzz, for the ground level's tabulated quadrupole moment Q of +903 mb (Stone, IAEA, INDC(NDS)-0833, 2021).", "The isomer shift is against EuF₃, from the density at the nucleus by a straight line that is fitted to the measured shifts of 26 sites. It spreads the shifts of Eu(II) about half as widely again as they are measured. For Eu(III) it has held only in oxides and a fluoride. Beside Cl and Br, r²SCAN left that ion partly divalent, and its shift 4 mm/s too low. We haven't compared this nucleus's calculated couplings with measured ones.", "Spin–orbit coupling is left out, which can move the gradients at and beside Eu and I. In our tests it moved some heavy elements' by next to nothing, and Bi's in Bi₂Se₃ by over half.", "The gradients are those of the magnetic state, whose order, uneven filling of the orbitals or slight distortion can give a site a gradient or an asymmetry that the structure's symmetry forbids.", "The remaining notes are on the crystal's structure and ground state.", "r²SCAN can make the volume of a compound of divalent Eu 5% too small.", "r²SCAN puts europium's filled 4f states too high, so the real gap may be much wider than r²SCAN's.", "The ground state's two gaps alone don't show whether spin–orbit coupling has inverted the bands.", "With spin–orbit coupling a gap in r²SCAN is usually too narrow, unless the bands are inverted, so it needn't be nearer the real one than the gap without.", "r²SCAN can choose the wrong magnetic order, or give one to a crystal that really has none."], "caution": "The crystal's structure or ground state is in some doubt; see the notes after the results.", "structure": {"cell": {"a": 7.212, "b": 4.218, "c": 7.509, "beta": 103.45}, "sites": [["Eu", "2e", 0.0783, 0.25, 0.3169], ["As", "2e", 0.5883, 0.25, 0.3838], ["O", "2e", 0.4323, 0.25, 0.5454], ["O", "2e", 0.8254, 0.25, 0.5161], ["I", "2e", 0.2287, 0.25, 0.9341]], "relaxed_in": "r²SCAN", "starting_structure": "a calculated one from the Open Quantum Materials Database"}, "values": {"sites": {"Eu": {"isomer_shift_mm_per_s": -13.0, "quadrupole_coupling_mm_per_s": 12.43, "Vzz_1e21_V_per_m2": 9.89, "asymmetry": 0.8, "Vzz_axis": "towards a neighbouring O"}}}, "ground_state": {"method": "r²SCAN", "program": "dft", "energy_above_hull_meV_per_atom": 85, "magnetic_order": "ferromagnetic", "kind_of_order_is_decided_in_this_method": false}, "notes_on_the_results": {"notes": ["No hyperfine field is given, since in our tests at Eu and Gd its contact part was 3 to 8 times the whole measured field.", "The remaining notes are on the crystal's structure and ground state.", "The magnetic order is undecided, since the lowest states are too close to rank with confidence."]}, "run_times": {"this_property": ["r²SCAN single point with electric field gradients (10 atoms, 200 k-points, spin-polarised): 36 s on 16 vCPUs (Intel Xeon)."]}}